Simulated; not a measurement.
{"formula": "Zr3TiN", "space_group": "C2/m", "property": "electric field gradients and quadrupole couplings", "method": {"name": "r²SCAN", "program": "dft", "known_error": "In our tests on 74 crystals, none a known magnet or with a U, 83 quadrupole couplings lay typically 10% from the measured ones, but small ones can be far off, and in four salts with nearly degenerate d orbitals Fe's Mössbauer splittings were mostly 1.6 to 3 times too large."}, "notes": ["The gradients are for atoms at rest. Vzz is the tensor's principal value of largest size. A coupling is the size of eQVzz/h, for the isotope's tabulated quadrupole moment Q (Stone, IAEA, INDC(NDS)-0833, 2021). A site's number counts its element's sites in the structure's order.", "The gradients are those of the magnetic state, whose order, uneven filling of the orbitals or slight distortion can give a site a gradient or an asymmetry that the structure's symmetry forbids. Where it makes a site's atoms differ, the largest is given. An NQR line leaves out the hyperfine field of that order, which would split it.", "The remaining notes are on the crystal's structure and ground state.", "r²SCAN can give a metal moments that are too large, or that the real one lacks, and can choose the wrong order."], "caution": "Some of these results are doubtful; see the notes after them.", "values": {"sites": {"Zr1": {"Vzz_1e21_V_per_m2": 7.78, "asymmetry": 0.16, "isotope": "91Zr", "quadrupole_coupling_size_MHz": 33.1, "highest_NQR_line_MHz": 9.88}, "Zr2": {"Vzz_1e21_V_per_m2": -8.52, "asymmetry": 0.66, "isotope": "91Zr", "quadrupole_coupling_size_MHz": 36.2, "highest_NQR_line_MHz": 10.1}, "Ti": {"Vzz_1e21_V_per_m2": 3.61, "asymmetry": 0.67, "isotope": "49Ti", "quadrupole_coupling_size_MHz": 21.6, "highest_NQR_line_MHz": 4.4}, "N": {"Vzz_1e21_V_per_m2": -0.5, "asymmetry": 0.87, "Vzz_axis": "along its bonds to Ti and Zr", "isotope": "14N", "quadrupole_coupling_size_MHz": 0.249, "highest_NQR_line_MHz": 0.241}}}, "structure": {"cell": {"a": 7.331, "b": 10.107, "c": 6.07, "beta": 124.83}, "sites": [["Zr", "4i", 0.0729, 0, 0.3114], ["Zr", "8j", 0.2488, 0.2243, 0.7525], ["Ti", "4i", 0.4357, 0, 0.1745], ["N", "4i", 0.2581, 0, 0.7589]], "relaxed_in": "r²SCAN", "starting_structure": "a calculated one from the Alexandria database"}, "ground_state": {"method": "r²SCAN", "program": "dft", "energy_above_hull_meV_per_atom": 76, "magnetic_order": "antiferromagnetic", "kind_of_order_is_decided_in_this_method": false}, "notes_on_the_results": {"notes": ["By Löwdin's projections, N's p orbital along the axis of Vzz holds 1.41 electrons, and the two across it 1.40 each on average. These counts move charge from anions to cations, so they compare only between sites with like neighbours, and to about 0.03 electron. In our tests an imbalance of under 0.2 electron followed the gradient poorly.", "At Zr1, Zr2 and Ti, a coarser mesh of k-points may change the gradient by up to a quarter, or by 0.04 × 10²¹ V/m² where it is small.", "Where the asymmetry is near 1, Vzz's sign and axis say little.", "The remaining notes are on the crystal's structure and ground state.", "The magnetic order is undecided, since the lowest states are too close to rank with confidence."]}, "run_times": {"this_property": ["r²SCAN single point with electric field gradients, 2 runs (20 atoms, spin-polarised): 2.6 min (240 k-points) and 4.7 min (540 k-points) on 16 vCPUs (AMD EPYC).", "r²SCAN single point (20 atoms, 256 k-points, spin-polarised): 2.3 min on 16 vCPUs (AMD EPYC).", "Together these used 2.6 vCPU-hours."]}}